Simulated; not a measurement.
{"formula": "Li2Pb3US6", "space_group": "C2/m", "property": "refractive index and optical absorption", "method": {"name": "r²SCAN by independent particles, moved to HSE06's gap, without excitons, local fields, phonons or spin–orbit coupling", "program": "dft", "known_error": "We have no test on magnets, and in our tests on 54 other crystals with direct gaps over 1.2 eV, it missed the refractive index measured below the gap by 3% on average."}, "notes": ["Spin–orbit coupling, which is left out, splits a partly filled f shell, and may change the gap and this spectrum markedly.", "The onsets share the error of HSE06's gap. We have no test on such magnets, and in our tests on four magnetic dioxides of actinides HSE06 missed the measured gap by 0.3 eV on average.", "The remaining notes are on the crystal's structure and ground state.", "A partly filled 5f shell has several states in r²SCAN, and a calculation can end in one that is up to 0.1 eV per atom above the lowest, with another gap and another ranking of the magnetic orders.", "The ground state's moments on uranium are the spins alone, without the orbital moments that spin–orbit coupling brings. The real moments on uranium, and their order, may be quite different, or they may vanish.", "r²SCAN puts the filled 5f levels of uranium too high and the empty ones too low, so the real gap may be much wider than r²SCAN's.", "With spin–orbit coupling a gap in r²SCAN is usually too narrow, so it needn't be nearer the real one than the gap without.", "r²SCAN can choose the wrong magnetic order, or give one to a crystal that really has none."], "caution": "The crystal's structure or ground state is in some doubt; see the notes after the results.", "structure": {"cell": {"a": 6.949, "b": 12.107, "c": 7.152, "beta": 107.91}, "sites": [["Li", "4g", 0, 0.1816, 0], ["Pb", "2c", 0, 0, 0.5], ["Pb", "4h", 0, 0.3331, 0.5], ["U", "2b", 0, 0.5, 0], ["S", "4i", 0.264, 0, 0.2453], ["S", "8j", 0.2378, 0.3404, 0.2189]], "relaxed_in": "r²SCAN", "starting_structure": "a calculated one from the Alexandria database"}, "values": {"refractive_index_at_long_wavelengths": 2.61, "electronic_permittivity": 6.83, "refractive_index_at_589_nm": 2.79, "refractive_index_at_589_nm_by_polarisation": {"at 3° from a": 2.72, "along b": 2.75, "nearly perpendicular to the ab plane": 2.89}, "birefringence_at_long_wavelengths": 0.136, "birefringence_at_589_nm": 0.178, "abbe_number": null, "onset_of_direct_absorption_at_1_per_μm_eV": 2.37, "onset_above_band_gap_eV": 0.08, "onset_of_direct_absorption_at_10_per_μm_eV": 3.61, "direct_absorption_at_589_nm_per_μm": 0, "efficiency_of_an_ideal_solar_cell_0.5_μm_thick_by_direct_absorption_percent": 9.3}, "ground_state": {"method": "r²SCAN", "program": "dft", "energy_above_hull_meV_per_atom": 27, "magnetic_order": "antiferromagnetic", "kind_of_order_is_decided_in_this_method": false}, "notes_on_the_results": {"notes": ["Every transition is moved up by 1.36 eV, which makes the least direct gap 2.34 eV, as in HSE06. The band gap in HSE06 is 2.29 eV, and without phonons nothing is absorbed between the two.", "The transition across r²SCAN's least direct gap is forbidden or nearly so: its Kane energy 2|p|²/m is under 0.01 eV. The first transition at that point whose mean Kane energy is 1 eV or more lies 2.41 eV higher.", "Some polarisation reaches 1 per μm at 2.35 eV, and at 2.48 eV all of them do, a spread of 0.13 eV. The first polarisation lies along b and the last at 15° from a, 90° apart.", "Up to 9 eV, the mean ε₂, smoothed by 0.1 eV, has peaks of 0.44 at 2.5 eV and 17 at 6.0 eV.", "The mean index rises by 0.0440 from 656 to 486 nm, for an Abbe number of 40.6, which doesn't count, since the crystal absorbs at or near those wavelengths.", "Sunlight (AM1.5G) offers 9.0 mA/cm² above the band gap of 2.29 eV, of which a film 500 nm thick on a mirror, with no reflection at its front, absorbs 5.1. With only the radiative loss of a perfect absorber with that gap, a film's efficiency would be 9.3%. That is as uncertain as the absorption near the edge.", "The shift exceeds the gap that it corrects, so the strength of the absorption near the edge is uncertain. Where that absorption is strong, the index is uncertain too, even at long wavelengths. In a magnet one shift for all transitions is crude, and those within an ion's own shell, which colour many such crystals, are missing. With Pb and uranium, spin–orbit coupling could lower the edge by anything from almost nothing to about 1.2 eV, and no value from this spectrum is corrected for that. If p, d or f levels of Pb and uranium form a band edge, spin–orbit coupling mixes them, which can brighten a weak or forbidden transition, though not one that parity forbids, and can shrink the spread between polarisations. r²SCAN misplaces the f levels of uranium, so the transitions from or to them are unreliable.", "The remaining notes are on the crystal's structure and ground state.", "The magnetic order is undecided, since the lowest states are too close to rank with confidence.", "The gap depends on the order: in r²SCAN and on the same k-points, another state, with a net moment of 2.0 μB per formula unit, has a gap that is 0.23 eV narrower."]}, "run_times": {"this_property": ["HSE06 single point with band energies (24 atoms, 12 k-points, bands at 4 k-points, spin-polarised): 71 min on 16 vCPUs (Intel Xeon).", "HSE06 single point with band energies (24 atoms, 12 k-points, bands at 4 k-points, spin-polarised): 13 min on 32 vCPUs (Intel Xeon).", "PBEsol+U single point, 2 runs (24 atoms, 9 k-points, spin-polarised): 18 s to 6.8 min each on 4 vCPUs (Intel Xeon).", "PBEsol+U search for the lowest filling of the orbitals (24 atoms, 9 k-points, spin-polarised, light settings): 7.2 min on 4 vCPUs (Intel Xeon).", "r²SCAN single point with independent-particle optics, 2 runs (24 atoms, 80 k-points, spin-polarised): 1.8 min (1 k-point for the optics, 60 empty bands) and 83 min (129 empty bands, k·p interpolation between the k-points) on 16 vCPUs (Intel Xeon).", "Together these used 50 vCPU-hours."]}}